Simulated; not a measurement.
{"formula": "Sr2InRh3O8", "space_group": "R3m", "property": "elastic stiffness", "method": {"name": "r²SCAN, from the stresses under strains of about 1% with the atoms relaxed, at 0 K", "program": "dft", "known_error": "In our tests of r²SCAN on semiconductors and insulators without moments, the bulk modulus was typically 6% from the measured one (167 crystals), and the shear modulus 4%, mostly too high (57)."}, "notes": ["The constants are the independent ones, in Voigt's notation, with x along a and y in the plane of a and b.", "The remaining notes are on the crystal's structure and ground state.", "The gap of an oxide of Zn, Cd, In or tetravalent Sn in r²SCAN is often half the real one."], "caution": "Some of these results are doubtful; see the notes after them.", "structure": {"cell": {"a": 6.311, "c": 17.296}, "sites": [["Sr", "3a", 0, 0, 0], ["Sr", "3a", 0, 0, 0.3423], ["In", "3a", 0, 0, 0.5177], ["Rh", "9b", 0.1642, 0.8358, 0.8264], ["O", "3a", 0, 0, 0.2114], ["O", "3a", 0, 0, 0.7716], ["O", "9b", 0.1663, 0.8337, 0.1006], ["O", "9b", 0.1799, 0.8201, 0.559]], "relaxed_in": "r²SCAN", "starting_structure": "a calculated one from the Alexandria database"}, "values": {"bulk_modulus_GPa": null, "shear_modulus_GPa": null, "young_modulus_GPa": null, "poisson_ratio": null, "elastically_stable": null, "elastic_constants_GPa": {"C11": 222, "C12": 109, "C13": 78.2, "C33": 184, "C44": 1.6, "C14": -6.7}, "density_g_per_cm3": 6.07}, "ground_state": {"method": "r²SCAN", "program": "dft", "energy_above_hull_meV_per_atom": 92, "magnetic_order": "none"}, "notes_on_the_results": {"notes": ["Hill's mean would give a bulk modulus of 127 GPa and a shear modulus of 19.0 GPa. Those may be far off, and don't count as results, since a strain in the proportions ε₁ = 0.1, ε₂ = −0.1, ε₄ = 1 costs too little to tell whether the crystal is mechanically stable."]}, "run_times": {"this_property": ["r²SCAN relaxation in a fixed cell for the elastic constants, 4 runs (14 atoms, 100 k-points, 5 steps): 18 to 23 s each on 16 vCPUs (AMD EPYC), summing to 83 s.", "r²SCAN relaxation in a fixed cell for the elastic constants (14 atoms, 100 k-points, 2 steps): 19 s on 4 vCPUs (AMD EPYC).", "Together these used 23 vCPU-minutes."]}}